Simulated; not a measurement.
{"formula": "Sr2LaF7", "space_group": "P3m1", "property": "refractive index and optical absorption", "method": {"name": "r²SCAN by independent particles, moved to HSE06's gap, without excitons, local fields, phonons or spin–orbit coupling", "program": "dft", "known_error": "In our tests on 54 crystals with direct gaps over 1.2 eV, it missed the refractive index measured below the gap by 3% on average, while Abbe numbers were about a quarter too high, and absorption near the edge was often only half the measured."}, "notes": ["r²SCAN misplaces the f levels of La, so the transitions from or to them are unreliable.", "The onsets rest on HSE06's gap, which is too narrow in such halides, and leave out excitons, which lower a real edge and so take back part of that error. In our tests on five, that gap lay from 1.5 eV under the measured edge of absorption to 0.3 above it.", "Coordinates of k are in the reciprocal axes of the conventional cell.", "The remaining notes are on the crystal's structure and ground state.", "The gap of a halide in r²SCAN is typically 25 to 35% too narrow, by our tests."], "caution": "Some of these results are doubtful; see the notes after them.", "structure": {"cell": {"a": 4.104, "c": 10.17}, "sites": [["Sr", "1a", 0, 0, 0], ["Sr", "1b", "1/3", "2/3", 0.3318], ["La", "1c", "2/3", "1/3", 0.6493], ["F", "1a", 0, 0, 0.2393], ["F", "1a", 0, 0, 0.5213], ["F", "1a", 0, 0, 0.7627], ["F", "1b", "1/3", "2/3", 0.0791], ["F", "1b", "1/3", "2/3", 0.6272], ["F", "1c", "2/3", "1/3", 0.4062], ["F", "1c", "2/3", "1/3", 0.901]], "relaxed_in": "r²SCAN", "starting_structure": "a calculated one from the Alexandria database"}, "values": {"refractive_index_at_long_wavelengths": 1.52, "electronic_permittivity": 2.3, "refractive_index_at_589_nm": 1.52, "refractive_index_at_589_nm_by_polarisation": {"across c": 1.53, "along c": 1.52}, "birefringence_at_long_wavelengths": 0.006, "birefringence_at_589_nm": 0.006, "abbe_number": 100, "onset_of_direct_absorption_at_1_per_μm_eV": 8.59, "onset_above_band_gap_eV": 0.0, "onset_of_direct_absorption_at_10_per_μm_eV": 8.96, "direct_absorption_at_589_nm_per_μm": 0, "efficiency_of_an_ideal_solar_cell_0.5_μm_thick_by_direct_absorption_percent": 0.0}, "ground_state": {"method": "r²SCAN", "program": "dft", "energy_above_hull_meV_per_atom": 46, "magnetic_order": "none"}, "notes_on_the_results": {"notes": ["Every transition is moved up by 2.15 eV, which makes the least direct gap 8.59 eV, as in HSE06. That is also its band gap.", "The transition across r²SCAN's least direct gap, at a point near k = (0.37, 0, 0), is weak: its Kane energy 2|p|²/m is 0.02 eV, as a mean over polarisations. That is summed over the 2 transitions within about 0.03 eV of the lowest. No transition at that point up to 3.0 eV higher has a mean Kane energy of 1 eV.", "The polarisations' onsets lie close together: their spread, from where one reaches 1 per μm to where all do, is 0.01 eV.", "Up to 16 eV, the mean ε₂, smoothed by 0.1 eV, has peaks of 0.43 at 9.1 eV and 3.3 at 13.5 eV.", "Spin–orbit coupling, which is left out, narrows the band gap by 0.09 eV, and may move the onsets by as much."]}, "run_times": {"this_property": ["HSE06 single point with band energies (10 atoms, 50 k-points, bands at 5 k-points): 17 s on 16 vCPUs (AMD EPYC).", "r²SCAN single point with independent-particle optics (10 atoms, 144 k-points, 96 bands, k·p interpolation between the k-points): 37 s on 4 vCPUs (AMD EPYC).", "r²SCAN single point with independent-particle optics (10 atoms, 144 k-points, 1 k-point for the optics, 44 empty bands): 18 s on 4 vCPUs (AMD EPYC).", "Together these used 8.2 vCPU-minutes."]}}